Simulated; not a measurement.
{"formula": "LaRu2Zn3", "space_group": "P6/mmm", "property": "Bader charges", "method": {"name": "r²SCAN, with Bader's analysis of the density", "program": "our DFT code", "known_error": "In our tests on over 100 crystals, our DFT code's and VASP's mean charges of an element differed by 0.01 e in the median, and by about 0.3 e at most, in perchlorates, where our DFT code's match a calculation with all the electrons."}, "notes": ["A Bader charge is not an oxidation state: in a salt it's usually smaller, and in an alloy it also counts how the atoms share the space.", "Our own script averages the atoms' charges, and gives any maximum of the density on a bond between two like atoms of a non-metal or metalloid to those atoms.", "Electrons between the atoms, as in an electride, count as an atom's unless the density has a maximum there."], "values": {"mean_charges_e": {"La": 1.38, "Ru": -0.66, "Zn": -0.02}, "mean_basin_volumes_Å3": {"La": 21.2, "Ru": 18.7, "Zn": 14.7}}, "structure": {"cell": {"a": 5.273, "c": 4.264}, "sites": [["La", "1a", 0, 0, 0], ["Ru", "2c", "1/3", "2/3", 0], ["Zn", "3g", 0.5, 0, 0.5]], "relaxed_in": "r²SCAN", "starting_structure": "a calculated one from the Alexandria database"}, "ground_state": {"method": "r²SCAN", "program": "our DFT code", "energy_above_hull_meV_per_atom": 90, "magnetic_order": "none"}, "run_times": {"this_property": ["Our DFT code, r²SCAN single point with Bader charges (6 atoms, 1,200 k-points): 22 s on 4 vCPUs (Intel Xeon)."]}}